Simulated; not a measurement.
{"formula": "CuSeO3", "space_group": "P2_1/c", "property": "lattice thermal conductivity", "of": {"temperature_K": 600}, "method": {"name": "the phonons' Boltzmann equation with three-phonon, four-phonon and isotope scattering but none by spins, and wave-like tunnelling between branches, on forces from r²SCAN+rVV10", "program": "The DFT code, phono3py 4.13 and FourPhonon 1.3, with our own scripts for the force constants", "known_error": "In our test of r²SCAN near 300 K on 7 crystals with such strongly damped phonons, it was typically a factor of 1.4 from the measured value, and mostly too low. None of those was a metal or a magnet, or held hydrogen."}, "notes": ["The crystal is taken as perfectly ordered, and any mixing of its elements on one kind of site, as in a solid solution, would usually lower the conductivity, and greatly if their masses differ widely.", "The conductivity is a mean over directions, for the perfect lattice as it is at 0 K, whether or not that survives to this temperature.", "The force constants were fitted to the forces in 70 randomly displaced supercells, with Born charges found by perturbation theory with PBEsol+U, on the crystal as relaxed in that, with a U of 7 eV on Cu.", "The forces are those of the antiferromagnetic state that was calculated, at 0 K. Heat that the spins carry is left out, and so is their scattering of phonons. That scattering would lower the lattice's part, above all where the spins are disordered. In our test at 300 K, MnF₂, MnO and MnTe, and NiO and Fe₂O₃ with a U, came out at 0.7 to 1.4 times their measured conductivities, but Cr₂O₃ at 3.4 times.", "The strongest bonds set the cubic forces' share, which says little of a loosely held atom.", "The carriers' medians are weighted by the heat that each mode carries, and that of the free path needn't be the product of the other two. These medians follow whichever modes still carry the heat, so more scattering can raise them.", "The carriers' speed along a direction is only its part that way, and the figures that name no direction are of the mean.", "Branches are counted from the lowest at each wavevector.", "The phonons' mesh has 315 wavevectors, and a listed mode's share of the heat is that of all its equivalent wavevectors together. The modes nearest Γ also stand for the longer waves that the mesh misses, so their shares, and those of the lowest frequencies, depend on the mesh.", "Tunnelling between branches is in the conductivity, and is left out of the shares of the heat and of the medians.", "The heat capacity and the diffusivity too are the vibrations' alone.", "Wavevectors q are in the reciprocal axes of the conventional cell.", "The remaining notes are on the crystal's structure and ground state.", "A crystal with this formula and space group has been made, but this one began from another, predicted structure, and needn't have the same arrangement of atoms.", "r²SCAN binds monovalent Cu in oxides too weakly against divalent Cu and the metal, by about 0.1 eV for each Cu atom in our test against measurement. So it makes Cu₂O unstable against CuO and Cu, though the real one is stable.", "Without a U, the gap in r²SCAN+rVV10 of a compound with moments on an open d shell can be several times too narrow.", "r²SCAN+rVV10 can choose the wrong magnetic order, or give one to a crystal that really has none."], "caution": "Some of these results are doubtful; see the notes after them.", "values": {"conductivity_W_per_m_K": 2.4, "conductivity_by_axis_W_per_m_K": {"a": 2.2, "b": 2.5, "c": 3.4}, "principal_conductivities_W_per_m_K": [1.3, 2.5, 3.4], "isotopically_pure_conductivity_W_per_m_K": 2.4, "conductivity_in_100_nm_grains_W_per_m_K": 2.0, "conductivity_by_axis_within_one_100_nm_grain_W_per_m_K": {"a": 1.8, "b": 2.2, "c": 2.8}, "frequency_below_which_heat_is_carried_in_100_nm_grains_cm-1": {"50%": 55, "90%": 212}, "percent_of_heat_by_the_lowest_three_branches_in_100_nm_grains": 70, "lattice_thermal_diffusivity_mm2_per_s": 0.83, "isochoric_heat_capacity_MJ_per_m3_K": 2.86, "heat_carriers": {"median_free_path_nm": 15, "median_speed_km_per_s": 2.1, "median_lifetime_ps": 5.0, "percent_of_heat_capacity_that_carries_half_the_heat": 0.98}, "heat_carriers_along_the_best_direction": {"median_speed_km_per_s": 2.0, "median_lifetime_ps": 4.8, "percent_of_heat_capacity_that_carries_half_the_heat": 0.64}, "heat_carriers_along_the_worst_direction": {"median_speed_km_per_s": 1.4, "median_lifetime_ps": 7.6, "percent_of_heat_capacity_that_carries_half_the_heat": 0.41}, "frequency_below_which_heat_is_carried_cm-1": {"50%": 49, "90%": 175}, "percent_of_heat_by_frequency_cm-1": {"0 to 50": 51, "50 to 100": 30, "100 to 150": 7, "150 to 200": 4, "200 to 250": 3, "250 to 300": 1, "over 300": 5}, "percent_of_heat_by_branch": {"1": 30, "2": 28, "3": 17, "4": 4, "5": 2, "6": 2, "7 to 60": 18}, "modes_that_carry_the_most_heat": [{"branch": 3, "at": "q = (1/9, 0, −1/7)", "equivalent_wavevectors": 2, "frequency_cm-1": 34, "speed_km_per_s": 4.8, "lifetime_ps": 11, "percent_of_heat": 2.2}, {"branch": 2, "at": "q = (1/9, 1/5, −1/7)", "equivalent_wavevectors": 4, "frequency_cm-1": 27, "speed_km_per_s": 2.4, "lifetime_ps": 23, "percent_of_heat": 2.2}, {"branch": 1, "at": "q = (1/9, 0, −1/7)", "equivalent_wavevectors": 2, "frequency_cm-1": 16, "speed_km_per_s": 2.1, "lifetime_ps": 53, "percent_of_heat": 2.2}, {"branch": 2, "at": "q = (1/9, 1/5, 0)", "equivalent_wavevectors": 4, "frequency_cm-1": 31, "speed_km_per_s": 3.1, "lifetime_ps": 13, "percent_of_heat": 2.0}, {"branch": 2, "at": "q = (1/9, 0, −1/7)", "equivalent_wavevectors": 2, "frequency_cm-1": 23, "speed_km_per_s": 3.2, "lifetime_ps": 21, "percent_of_heat": 2.0}, {"branch": 1, "at": "q = (1/9, 0, 0)", "equivalent_wavevectors": 2, "frequency_cm-1": 17, "speed_km_per_s": 2.0, "lifetime_ps": 48, "percent_of_heat": 2.0}, {"branch": 3, "at": "q = (1/9, 1/5, −1/7)", "equivalent_wavevectors": 4, "frequency_cm-1": 51, "speed_km_per_s": 4.8, "lifetime_ps": 4.7, "percent_of_heat": 1.8}, {"branch": 2, "at": "q = (0, 1/5, 0)", "equivalent_wavevectors": 2, "frequency_cm-1": 26, "speed_km_per_s": 3.4, "lifetime_ps": 16, "percent_of_heat": 1.8}], "heat_capacity_weighted_anharmonic_linewidth_percent_of_frequency": 5.3, "cubic_forces_at_classical_thermal_displacements_percent_of_harmonic": 23, "four_phonon_percent_of_heat_carrying_phonons_scattering": 14, "tunnelling_percent_of_conductivity": 22}, "structure": {"cell": {"a": 5.333, "b": 8.785, "c": 7.47, "beta": 130.18}, "sites": [["Cu", "4e", 0.1134, 0.0174, 0.3609], ["Se", "4e", 0.3175, 0.7031, 0.611], ["O", "4e", 0.0547, 0.1388, 0.1251], ["O", "4e", 0.1971, 0.6096, 0.1124], ["O", "4e", 0.3648, 0.6321, 0.8443]], "relaxed_in": "r²SCAN+rVV10", "starting_structure": "a calculated one from the Alexandria database"}, "ground_state": {"method": "r²SCAN+rVV10", "program": "dft", "energy_above_hull_meV_per_atom": 18, "magnetic_order": "antiferromagnetic"}, "notes_on_the_results": {"notes": ["The direction of the lowest principal value lies along the normal to b and c.", "The conductivity would be 13% higher without four-phonon scattering, and unchanged in the relaxation-time approximation.", "Our own correction for the longest sound waves, which phono3py's mesh samples poorly, gives 11% of the conductivity.", "The grains' walls are taken to scatter every phonon. The conductivity in grains includes 0.53 W/(m K) of tunnelling, which was calculated again with the walls' scattering added to the modes' widths. The values by axis within one grain include tunnelling.", "Tunnelling isn't calculated again for the mean values without four-phonon scattering and with one isotope of each element, but is held at 0.53 W/(m K).", "By the fitted force constants, the lowest optical mode at Γ is 85 cm⁻¹, with 68% of its kinetic energy on Cu, 22% on O and 10% on Se; and the lowest mode of the waves that double the cell, at q = (0, 1/2, 0), is 39 cm⁻¹, with 45% of its kinetic energy on Se, 30% on Cu and 25% on O. Under 40 cm⁻¹ the fit can be off by tens of cm⁻¹, and can hide a weak instability. A mode can be low because its atoms are heavy, so these shares needn't show which atom is held most loosely.", "At 600 K its phonons are strongly damped. Heat then also shifts their frequencies, which is left out, and can change the value by a third or more.", "A separate calculation of its harmonic spectrum, by frozen waves, found no imaginary mode at its own wavevectors.", "The remaining notes are on the crystal's structure and ground state.", "The crystal's strongest bonds, judged by their lengths, formed layers before its relaxation, and now form a three-dimensional network.", "The crystal lies 18 meV per atom above another structure of this formula, one from the Materials Project in space group Pbca."]}, "run_times": {"this_property": ["Drawing of randomly displaced supercells: 2 s on 4 vCPUs (AMD EPYC).", "r²SCAN+rVV10 single point, 74 runs (spin-polarised): from 11 s (60 atoms, 6 k-points) to 1.7 min (100 atoms, 6 k-points) on 16 vCPUs, summing to 45 min.", "PBEsol+U single point, 4 runs (20 atoms, spin-polarised): from 20 s (24 k-points, light settings) to 32 s (36 k-points) on 4 vCPUs (Intel Xeon), summing to 1.7 min.", "PBEsol+U single point (20 atoms, 150 k-points, spin-polarised): 20 s on 16 vCPUs (AMD EPYC).", "PBEsol+U search for the lowest filling of the orbitals, 2 runs (20 atoms, spin-polarised, light settings): 17 s (8 k-points) and 30 s (12 k-points) on 4 vCPUs (Intel Xeon).", "PBEsol+U relaxation (20 atoms, 36 k-points, spin-polarised, 8 steps): 19 s on 16 vCPUs (AMD EPYC).", "PBEsol+U single point with band energies, 3 runs (20 atoms, 150 k-points, spin-polarised): from 20 s (bands at 17 k-points) to 83 s (bands at 94 k-points) on 16 vCPUs, summing to 2.2 min.", "PBEsol+U DFPT permittivity and Born charges with their ground state (20 atoms, 60 k-points, further k-points of its own for the field's response, spin-polarised): 4.4 min on 16 vCPUs (Intel Xeon).", "phono3py and FourPhonon, phonon Boltzmann transport with three-phonon scattering and randomly sampled four-phonon processes, after a fit of force constants to given forces (20 atoms, 315 three-phonon q-points): 7.9 min on 16 vCPUs (AMD EPYC).", "Together these used 16 vCPU-hours."]}}